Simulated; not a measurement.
{"material": "amorphous Si₀.₇Ba₀.₃O₁.₀₃N₀.₄₄ on monolayer MoSe₂", "family": "amorphous insulators on monolayer channels", "design": {"channel": "MoSe2", "host": "Si", "guest": "Ba", "share": 0.3, "nitrogen": 0.3}, "what": "one periodic stack of amorphous Si₀.₇Ba₀.₃O₁.₀₃N₀.₄₄ and monolayer MoSe₂, with two interfaces", "formula": "Ba16Mo12H8N24O58Se24Si37", "method": "A stack is periodic, with one perfect trigonal prismatic sheet of 12 formula units between the two faces of a film of the insulator. The film was melted and quenched alone by the learned potential PET-MAD, with every mass set to 25 u, and four hydrogens on each face, which extra anions balance (two H₂O in an oxide). Restraints kept it within 21 Å, the anions apart, and each hydrogen on an anion near its face. That potential, with D3's dispersion, laid the sheet on the film and set the stack's height. Then r²SCAN+rVV10 relaxed its atoms for up to about eight steps at Γ, and r²SCAN at one other k-point lined up the sheet and the film's middle by the potentials at their atoms. The insulator's edges are medians over 6 cells of the glass alone, which PET-MAD quenched and r²SCAN relaxed. They are from PBE0 with 1/ε∞ of exact exchange, in one snapshot of PET-MAD's zero-point and 300 K vibrations. The sheet is cut from the 2H crystal, as r²SCAN+rVV10 relaxes that. Its edges are the free sheet's in HSE06, each moved as spin–orbit coupling moves r²SCAN's. The code is our DFT code, but for the crystal, the spin–orbit shifts and the glass's ε∞, which are VASP's.", "check_against_measurements": {"summary": "This method failed its check, against 20 barriers for holes by photoemission on MoS₂ and WS₂ of one or more layers. A change of insulator was 1.31 eV off (root mean square), where 0.5 was allowed and predicting no change gives 1.28. The values were 1.0 eV off, and the worst, one each of TiO₂ and ZnO, 2.5 eV. Three changes of channel on silica were 0.95 eV off, against 0.57. Six conduction edges by internal photoemission were from 0.4 eV too low to 1.4 eV too high. These figures are from before hydrogen was tethered to the anions in the melt. The channel's gap, which the barrier for electrons subtracts, is unchecked, as are the density, the permittivity and the bonds.", "properties": {}}, "caveats": ["The barriers rest on the dipoles of the film's faces, which the potential and the assumed amount of hydrogen set, and the standard errors leave that out. The potential feels no long-range field, and nothing keeps a film unpolarised. So a stack's barriers are for the film's middle, between faces whose own can differ by 2 eV. An insulator that is grown on a sheet may meet it quite differently, and its screening of the sheet's gap isn't included.", "A stack has a gap if r²SCAN gives it over 0.3 eV at its one k-point. The others are averaged in, and the mean is unsound if they are the majority.", "By our own rule, a cell is partly crystallised if its cations' strongest Bragg peak is over half a perfect crystal's. Glassy ones have 0.15 to 0.4 of it, and some lie between.", "The hybrid's gaps of these glasses can miss those of real films by about 2 eV either way. Silica's is 9.9 eV against a measured 8.9 (Afanas'ev and Stesmans, 2000).", "The quick quench leaves defects in some films, such as molecules of water, or silicon with under four anions."], "this_stack": {"electron_barrier_ev": 2.662, "hole_barrier_ev": 1.054, "r2scan_gap_at_one_k_point_ev": 0.091}, "mean_of_all_stacks": {"electron_barrier_ev": 2.381, "hole_barrier_ev": 1.336, "percent_with_a_gap": 68.75}, "partly_crystallised": false, "strongest_bragg_peak_of_the_cations": 0.112, "closest_pair_across_without_hydrogen": {"atoms": "Se–N", "angstrom": 2.96}, "hydrogens_on_no_anion": 0, "oxygens_with_two_or_more_hydrogens": 1, "silicons_with_under_four_anions": 2, "quench_ps": 14.7, "structure_from_learned_potential": {"lattice_angstrom": [[11.46, 0.0, 0.0], [-5.73, 9.924, 0.0], [0.0, 0.0, 27.823]], "sites_fractional": [["Mo", 0.1817, 0.6683, 0.0716], ["Se", 0.8473, 0.3377, 0.0131], ["Se", 0.848, 0.3372, 0.1326], ["Mo", 0.3464, 0.0038, 0.0721], ["Se", 0.014, 0.6677, 0.0141], ["Se", 0.016, 0.6716, 0.1306], ["Mo", 0.1808, 0.171, 0.0721], ["Se", 0.8472, 0.8369, 0.0121], ["Se", 0.8476, 0.8405, 0.1293], ["Mo", 0.3466, 0.503, 0.072], ["Se", 0.0162, 0.1731, 0.0121], ["Se", 0.0135, 0.1699, 0.1314], ["Mo", 0.5147, 0.8374, 0.0715], ["Se", 0.1807, 0.5021, 0.0122], ["Se", 0.181, 0.504, 0.1317], ["Mo", 0.5141, 0.3388, 0.0726], ["Se", 0.1815, 0.005, 0.0121], ["Se", 0.1803, 0.0039, 0.1315], ["Mo", 0.6806, 0.6699, 0.0718], ["Se", 0.3482, 0.3375, 0.0125], ["Se", 0.3465, 0.3371, 0.1318], ["Mo", 0.8484, 0.0066, 0.0707], ["Se", 0.5138, 0.6696, 0.0123], ["Se", 0.5137, 0.6709, 0.1309], ["Mo", 0.682, 0.1713, 0.0726], ["Se", 0.3477, 0.8376, 0.0122], ["Se", 0.3462, 0.8358, 0.1304], ["Mo", 0.8467, 0.5028, 0.0732], ["Se", 0.515, 0.1721, 0.0137], ["Se", 0.5134, 0.1708, 0.1315], ["Mo", 0.0153, 0.8383, 0.0717], ["Se", 0.6814, 0.5028, 0.0131], ["Se", 0.6808, 0.5055, 0.1324], ["Mo", 0.0146, 0.3378, 0.0725], ["Se", 0.6802, 0.0055, 0.012], ["Se", 0.682, 0.0032, 0.1308], ["Si", 0.8524, 0.3135, 0.4233], ["O", 0.6782, 0.4616, 0.7274], ["Si", 0.4111, 0.9938, 0.3696], ["O", 0.4435, 0.0149, 0.7272], ["O", 0.222, 0.3357, 0.6693], ["Ba", 0.9372, 0.7172, 0.9049], ["Ba", 0.5132, 0.1235, 0.5186], ["Si", 0.465, 0.1173, 0.7703], ["O", 0.6561, 0.7432, 0.4028], ["N", 0.5617, 0.5411, 0.3378], ["O", 0.5697, 0.3678, 0.5377], ["Si", 0.9859, 0.0077, 0.3337], ["O", 0.9838, 0.8985, 0.3744], ["O", 0.6295, 0.9101, 0.6625], ["N", 0.0694, 0.9103, 0.8023], ["O", 0.1275, 0.0597, 0.3021], ["N", 0.1333, 0.1577, 0.592], ["O", 0.6012, 0.8948, 0.8604], ["O", 0.4688, 0.5666, 0.4816], ["Si", 0.9662, 0.0396, 0.6136], ["Ba", 0.5101, 0.6177, 0.6509], ["Si", 0.6278, 0.4165, 0.881], ["Si", 0.2078, 0.7163, 0.3923], ["Si", 0.2305, 0.3206, 0.6127], ["O", 0.3194, 0.8781, 0.5041], ["Si", 0.6417, 0.6151, 0.8417], ["O", 0.5208, 0.2764, 0.9028], ["O", 0.8246, 0.6275, 0.3748], ["O", 0.989, 0.4352, 0.4428], ["N", 0.1943, 0.8814, 0.8842], ["O", 0.3632, 0.0849, 0.2672], ["O", 0.5164, 0.6454, 0.8271], ["O", 0.0372, 0.3017, 0.7611], ["Ba", 0.0798, 0.7638, 0.5389], ["Si", 0.1415, 0.4964, 0.4671], ["Ba", 0.8194, 0.394, 0.8001], ["Si", 0.0001, 0.6613, 0.7152], ["N", 0.8195, 0.2957, 0.3667], ["O", 0.5988, 0.0483, 0.5909], ["Ba", 0.3263, 0.8821, 0.6504], ["Si", 0.1693, 0.582, 0.28], ["N", 0.6183, 0.4447, 0.6323], ["O", 0.3021, 0.0412, 0.3586], ["O", 0.9241, 0.6561, 0.7667], ["O", 0.0303, 0.8022, 0.6904], ["O", 0.8597, 0.9516, 0.2981], ["Si", 0.3819, 0.7638, 0.3108], ["Si", 0.5442, 0.4171, 0.761], ["O", 0.5136, 0.758, 0.3289], ["Si", 0.506, 0.3536, 0.5904], ["O", 0.248, 0.7994, 0.8004], ["N", 0.9663, 0.9886, 0.6687], ["O", 0.019, 0.7542, 0.3107], ["Ba", 0.0381, 0.4071, 0.6724], ["O", 0.5115, 0.9861, 0.2247], ["O", 0.1385, 0.4327, 0.2791], ["Ba", 0.9579, 0.229, 0.5281], ["N", 0.4663, 0.501, 0.7433], ["O", 0.66, 0.7691, 0.5318], ["Ba", 0.4557, 0.0419, 0.8957], ["N", 0.7811, 0.5503, 0.282], ["Ba", 0.1603, 0.1285, 0.4406], ["N", 0.3904, 0.6571, 0.5598], ["N", 0.0449, 0.5958, 0.2502], ["O", 0.1141, 0.534, 0.8083], ["N", 0.8627, 0.1108, 0.6099], ["O", 0.866, 0.992, 0.4878], ["O", 0.3974, 0.1861, 0.5977], ["Si", 0.5341, 0.6564, 0.3682], ["N", 0.6024, 0.4548, 0.8195], ["Si", 0.6608, 0.2446, 0.3473], ["O", 0.328, 0.6981, 0.2581], ["O", 0.7852, 0.4549, 0.8821], ["Si", 0.4706, 0.3753, 0.3628], ["Si", 0.9108, 0.7895, 0.7898], ["Si", 0.1108, 0.3886, 0.8075], ["N", 0.6192, 0.3662, 0.3591], ["Si", 0.3593, 0.4661, 0.4392], ["O", 0.2477, 0.0878, 0.5178], ["Si", 0.226, 0.5703, 0.5701], ["Ba", 0.7335, 0.9799, 0.4116], ["Si", 0.8276, 0.861, 0.5211], ["O", 0.6049, 0.1514, 0.7968], ["N", 0.9163, 0.7498, 0.2196], ["O", 0.1886, 0.947, 0.5993], ["Ba", 0.6133, 0.9377, 0.7568], ["O", 0.3418, 0.0511, 0.8102], ["Si", 0.5006, 0.6986, 0.5156], ["N", 0.6277, 0.5632, 0.9016], ["Si", 0.2025, 0.9055, 0.8244], ["O", 0.0781, 0.7377, 0.4], ["O", 0.1669, 0.4099, 0.5892], ["Si", 0.285, 0.1166, 0.3101], ["O", 0.4987, 0.8103, 0.4766], ["O", 0.991, 0.1249, 0.3667], ["Si", 0.3566, 0.8052, 0.4642], ["O", 0.0187, 0.3055, 0.8543], ["O", 0.8563, 0.8422, 0.7444], ["N", 0.2249, 0.6707, 0.3362], ["N", 0.3586, 0.8652, 0.4059], ["O", 0.4304, 0.9328, 0.3148], ["O", 0.3614, 0.2742, 0.3228], ["N", 0.1339, 0.6424, 0.7196], ["N", 0.2265, 0.6521, 0.4447], ["Si", 0.7324, 0.5247, 0.6732], ["Si", 0.7064, 0.5276, 0.3368], ["Si", 0.9459, 0.6664, 0.2621], ["N", 0.7962, 0.7425, 0.8333], ["O", 0.2684, 0.4273, 0.8123], ["Si", 0.9753, 0.755, 0.3652], ["Si", 0.4016, 0.5524, 0.7855], ["Ba", 0.7068, 0.7607, 0.2445], ["N", 0.6395, 0.1865, 0.2908], ["O", 0.4542, 0.2508, 0.7533], ["O", 0.3882, 0.5738, 0.3943], ["O", 0.7745, 0.6895, 0.6695], ["Si", 0.21, 0.663, 0.7723], ["O", 0.1715, 0.6376, 0.6077], ["Si", 0.239, 0.0916, 0.5754], ["Ba", 0.9205, 0.2307, 0.2881], ["Si", 0.9043, 0.8357, 0.6892], ["O", 0.3859, 0.398, 0.5925], ["Ba", 0.1603, 0.151, 0.7383], ["O", 0.8718, 0.7591, 0.4995], ["N", 0.1991, 0.3901, 0.4602], ["O", 0.1155, 0.523, 0.5235], ["O", 0.3537, 0.6594, 0.7652], ["N", 0.4101, 0.3593, 0.4185], ["O", 0.8858, 0.5393, 0.6789], ["Si", 0.4968, 0.0662, 0.2699], ["O", 0.7662, 0.2149, 0.4649], ["Si", 0.6983, 0.02, 0.6209], ["Ba", 0.676, 0.5357, 0.4692], ["O", 0.906, 0.916, 0.5729], ["O", 0.5562, 0.1158, 0.3843], ["H", 0.0284, 0.5522, 0.2171], ["H", 0.7268, 0.4727, 0.259], ["H", 0.0006, 0.8305, 0.2063], ["H", 0.4324, 0.9183, 0.2079], ["H", 0.5545, 0.7967, 0.8543], ["H", 0.544, 0.5448, 0.9201], ["H", 0.0491, 0.3458, 0.8854], ["H", 0.6896, 0.9136, 0.8708]]}, "structure_after_r2scan": {"lattice_angstrom": [[11.46, 0.0, 0.0], [-5.73, 9.924, 0.0], [0.0, 0.0, 27.823]], "sites_fractional": [["Mo", 0.1779, 0.6621, 0.07], ["Se", 0.842, 0.3295, 0.011], ["Se", 0.8433, 0.3288, 0.1308], ["Mo", 0.3414, 0.9952, 0.0707], ["Se", 0.0094, 0.6599, 0.012], ["Se", 0.0113, 0.6636, 0.1295], ["Mo", 0.1763, 0.1626, 0.0701], ["Se", 0.8425, 0.8288, 0.0098], ["Se", 0.842, 0.8327, 0.1278], ["Mo", 0.3422, 0.4948, 0.0704], ["Se", 0.0117, 0.1654, 0.0098], ["Se", 0.0086, 0.1619, 0.1293], ["Mo", 0.5102, 0.8302, 0.0701], ["Se", 0.1766, 0.4953, 0.0103], ["Se", 0.1762, 0.4957, 0.1302], ["Mo", 0.5096, 0.3303, 0.0706], ["Se", 0.1769, 0.9963, 0.0101], ["Se", 0.1754, 0.9962, 0.1302], ["Mo", 0.6758, 0.6615, 0.0698], ["Se", 0.3437, 0.3293, 0.0104], ["Se", 0.3419, 0.3286, 0.1302], ["Mo", 0.8428, 0.9984, 0.0684], ["Se", 0.5089, 0.6621, 0.0106], ["Se", 0.5095, 0.6627, 0.1297], ["Mo", 0.6762, 0.1628, 0.0709], ["Se", 0.3435, 0.83, 0.0103], ["Se", 0.3426, 0.8284, 0.1296], ["Mo", 0.8417, 0.4949, 0.0713], ["Se", 0.5088, 0.1629, 0.0117], ["Se", 0.5089, 0.1632, 0.1302], ["Mo", 0.0105, 0.8302, 0.0702], ["Se", 0.6767, 0.4945, 0.0109], ["Se", 0.6759, 0.4969, 0.1308], ["Mo", 0.0097, 0.3299, 0.0703], ["Se", 0.6745, 0.9975, 0.0098], ["Se", 0.6782, 0.996, 0.1296], ["Si", 0.8468, 0.3151, 0.4261], ["O", 0.6862, 0.4542, 0.7263], ["Si", 0.4034, 0.0012, 0.3734], ["O", 0.4477, 0.0155, 0.7255], ["O", 0.2225, 0.3282, 0.6698], ["Ba", 0.9581, 0.7395, 0.9012], ["Ba", 0.5116, 0.1217, 0.5174], ["Si", 0.4698, 0.1166, 0.7695], ["O", 0.647, 0.7403, 0.4052], ["N", 0.5531, 0.5459, 0.3373], ["O", 0.5754, 0.3695, 0.537], ["Si", 0.9781, 0.0122, 0.3341], ["O", 0.9746, 0.9035, 0.3754], ["O", 0.631, 0.9089, 0.661], ["N", 0.0765, 0.8975, 0.8081], ["O", 0.1196, 0.0619, 0.3027], ["N", 0.1384, 0.1596, 0.5897], ["O", 0.6104, 0.8907, 0.8589], ["O", 0.4588, 0.5686, 0.4818], ["Si", 0.9725, 0.0396, 0.6119], ["Ba", 0.5206, 0.6211, 0.6504], ["Si", 0.6447, 0.4225, 0.8811], ["Si", 0.1982, 0.7231, 0.3951], ["Si", 0.2353, 0.3202, 0.6129], ["O", 0.3072, 0.8698, 0.5107], ["Si", 0.6472, 0.6139, 0.8405], ["O", 0.5439, 0.2825, 0.9046], ["O", 0.8144, 0.6329, 0.3743], ["O", 0.9766, 0.4386, 0.4492], ["N", 0.2225, 0.8831, 0.8878], ["O", 0.3566, 0.0871, 0.269], ["O", 0.5166, 0.6369, 0.8272], ["O", 0.0332, 0.3009, 0.7612], ["Ba", 0.0621, 0.7514, 0.5467], ["Si", 0.1344, 0.4999, 0.4692], ["Ba", 0.8296, 0.3974, 0.7992], ["Si", 0.0092, 0.6613, 0.7143], ["N", 0.8136, 0.3059, 0.3695], ["O", 0.6054, 0.053, 0.5903], ["Ba", 0.3417, 0.8872, 0.6461], ["Si", 0.1648, 0.5902, 0.283], ["N", 0.6286, 0.45, 0.631], ["O", 0.2956, 0.0492, 0.3606], ["O", 0.9279, 0.6559, 0.7644], ["O", 0.0424, 0.8022, 0.6886], ["O", 0.8512, 0.954, 0.2987], ["Si", 0.3765, 0.771, 0.3142], ["Si", 0.5537, 0.4164, 0.7605], ["O", 0.5091, 0.7672, 0.3323], ["Si", 0.513, 0.3558, 0.5902], ["O", 0.2637, 0.8004, 0.8007], ["N", 0.9778, 0.9883, 0.6662], ["O", 0.0112, 0.7596, 0.3118], ["Ba", 0.0398, 0.4019, 0.6734], ["O", 0.503, 0.9859, 0.2278], ["O", 0.135, 0.4412, 0.2829], ["Ba", 0.9561, 0.2325, 0.5294], ["N", 0.4823, 0.5055, 0.7415], ["O", 0.6601, 0.7726, 0.5287], ["Ba", 0.4802, 0.0471, 0.8927], ["N", 0.7747, 0.5556, 0.2819], ["Ba", 0.156, 0.129, 0.4417], ["N", 0.3942, 0.6632, 0.5621], ["N", 0.0412, 0.6028, 0.2522], ["O", 0.127, 0.5348, 0.8096], ["N", 0.8675, 0.1094, 0.6097], ["O", 0.87, 0.9967, 0.4869], ["O", 0.404, 0.1883, 0.5972], ["Si", 0.526, 0.6589, 0.3695], ["N", 0.6119, 0.4543, 0.8191], ["Si", 0.6541, 0.2498, 0.3498], ["O", 0.3239, 0.7056, 0.2614], ["O", 0.804, 0.4679, 0.8806], ["Si", 0.4614, 0.3797, 0.3624], ["Si", 0.9206, 0.7898, 0.7897], ["Si", 0.1174, 0.3867, 0.8067], ["N", 0.6105, 0.3709, 0.3588], ["Si", 0.3494, 0.4684, 0.4393], ["O", 0.2614, 0.0996, 0.516], ["Si", 0.2291, 0.5726, 0.5723], ["Ba", 0.7304, 0.9797, 0.4118], ["Si", 0.8289, 0.8634, 0.5194], ["O", 0.6105, 0.1502, 0.7958], ["N", 0.9131, 0.7558, 0.2201], ["O", 0.1952, 0.9505, 0.5971], ["Ba", 0.6103, 0.9334, 0.7563], ["O", 0.3484, 0.0505, 0.8097], ["Si", 0.4978, 0.703, 0.5157], ["N", 0.6375, 0.5662, 0.9008], ["Si", 0.2166, 0.9027, 0.8281], ["O", 0.0653, 0.7394, 0.4017], ["O", 0.1733, 0.4121, 0.59], ["Si", 0.2775, 0.1205, 0.3111], ["O", 0.4908, 0.8139, 0.4773], ["O", 0.983, 0.1305, 0.3665], ["Si", 0.3453, 0.8061, 0.4679], ["O", 0.0343, 0.304, 0.8548], ["O", 0.8823, 0.8569, 0.7442], ["N", 0.2191, 0.6804, 0.3388], ["N", 0.3455, 0.8741, 0.4107], ["O", 0.4237, 0.9388, 0.3188], ["O", 0.3523, 0.279, 0.3221], ["N", 0.1395, 0.638, 0.7206], ["N", 0.2177, 0.6547, 0.446], ["Si", 0.7413, 0.5251, 0.6734], ["Si", 0.6974, 0.5315, 0.3363], ["Si", 0.941, 0.6723, 0.263], ["N", 0.7986, 0.744, 0.8304], ["O", 0.2736, 0.4194, 0.8068], ["Si", 0.9658, 0.7596, 0.3661], ["Si", 0.4093, 0.5495, 0.7832], ["Ba", 0.7008, 0.7621, 0.2446], ["N", 0.6333, 0.1871, 0.2939], ["O", 0.4592, 0.2505, 0.753], ["O", 0.3788, 0.5766, 0.3945], ["O", 0.7836, 0.6904, 0.6716], ["Si", 0.2198, 0.6626, 0.7727], ["O", 0.1724, 0.6358, 0.6108], ["Si", 0.2459, 0.0954, 0.5735], ["Ba", 0.9155, 0.2391, 0.2912], ["Si", 0.9178, 0.8379, 0.6886], ["O", 0.3921, 0.3992, 0.5934], ["Ba", 0.1616, 0.1422, 0.74], ["O", 0.871, 0.7603, 0.4972], ["N", 0.1886, 0.3916, 0.4598], ["O", 0.1172, 0.5279, 0.5262], ["O", 0.3624, 0.6575, 0.7633], ["N", 0.4015, 0.3632, 0.4181], ["O", 0.8948, 0.5396, 0.6775], ["Si", 0.4901, 0.0685, 0.2726], ["O", 0.7621, 0.2059, 0.4653], ["Si", 0.7031, 0.0213, 0.6203], ["Ba", 0.6686, 0.5419, 0.4674], ["O", 0.9082, 0.9143, 0.5713], ["O", 0.5495, 0.1228, 0.3876], ["H", 0.0276, 0.5594, 0.2192], ["H", 0.7211, 0.4792, 0.2583], ["H", 0.9969, 0.8337, 0.2053], ["H", 0.4222, 0.914, 0.2132], ["H", 0.5569, 0.7923, 0.8537], ["H", 0.5521, 0.5441, 0.9188], ["H", 0.0716, 0.3455, 0.8853], ["H", 0.6988, 0.9035, 0.8662]]}, "definitions": "The barrier for holes is the channel's valence edge less the insulator's, and that for electrons is the insulator's conduction edge less the channel's. By our own rule, the glass's valence edge passes over one filled level for every 20 anions, which in oxides usually puts it 0.2 to 0.7 eV under the highest, and with nitrogen can put it further. Its conduction edge passes over up to as many empty levels that are spread over fewer than ten atoms.", "run_times": ["r²SCAN and HSE06 on the channel in our DFT code, 2 runs (3 to 12 atoms): 10 to 58 s each on 16 vCPUs (AMD EPYC).", "melt, quench and vibrations of the glass with PET-MAD, 6 runs (114 atoms): 2,363 to 2,524 s each on 4 vCPUs (AMD EPYC).", "r²SCAN relaxation of the glass in our DFT code, 6 runs (114 atoms): 222 to 1,171 s each on 16 vCPUs (AMD EPYC, Intel Xeon).", "levels of the glass in our DFT code, once with HSE06 and twice with dielectric-dependent PBE0, 6 runs (114 atoms): 201 to 452 s each on 16 vCPUs (AMD EPYC).", "melt and quench of the film with PET-MAD, 16 runs (143 atoms): 2,017 to 3,082 s each on 4 vCPUs (AMD EPYC).", "relaxation of the sheet on the film with PET-MAD and D3, 16 runs (179 atoms): 481 to 896 s each on 4 vCPUs (AMD EPYC).", "r²SCAN+rVV10 relaxation of the stack in our DFT code, 16 runs (179 atoms): 82 to 290 s each on 16 vCPUs (AMD EPYC, Intel Xeon)."]}